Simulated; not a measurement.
{"formula": "MgS", "space_group": "R3m", "property": "relaxed structure and formation energy", "method": {"name": "r²SCAN", "program": "dft", "known_error": "On compounds other than oxides and halides in our tests, it missed measured formation enthalpies by 0.06 eV per atom and volumes by 1.6% on average. Its competing phases and elements may have used any of our builds. Put on one zero, their energies agreed within 0.13 meV per atom in nine of ten, but about one magnetic run in fifty ended in another state."}, "notes": ["A learned potential took the relaxation's first steps, and DFT finished it. No distortion of lower symmetry was looked for, except any that an order of spins or orbitals brings, so the crystal may be unstable against one.", "The hull is built from a list of measured and predicted phases of these elements, in the same method. Most of those were relaxed by a learned potential and then loosely by DFT, which in a few left the potential's cell as it was.", "A label such as Mg1 counts that element's sites, in the structure's order.", "The formation energy is relative to hcp Mg and orthorhombic S₈.", "The gap in r²SCAN is typically 20 to 30% too narrow, by our tests."], "values": {"formation_energy_eV_per_atom": -1.652, "energy_above_hull_meV_per_atom": 25, "cohesive_energy_eV_per_atom": 3.98, "band_gap_eV": 4.14, "gap_is_direct": true, "least_direct_gap_eV": 4.14, "density_g_per_cm3": 2.06, "volume_Å3_per_atom": 22.69, "magnetic_order": "none", "dimensions_of_bonding": 3, "is_polar": true, "nearest_neighbours_Å": {"Mg–S": 2.45}, "neighbours": {"Mg1, Mg2, Mg3, Mg4, Mg5, Mg6, Mg7 and Mg8": "4 S at 2.45 to 2.46 Å [MgS₄ tetrahedron]", "S1, S2, S3, S4, S5, S6, S7 and S8": "4 Mg at 2.45 to 2.46 Å"}, "shortest_distances_of_other_pairs_Å": {"Mg–Mg": 3.98}, "lowest_mixture_of_other_formulas": [{"formula": "MgS2", "space_group": "Pa-3", "share_of_atoms": 0.75, "formation_energy_eV_per_atom": -1.113, "structure_is_by_analogy": true}, {"formula": "Mg", "share_of_atoms": 0.25}], "energy_above_that_mixture_meV_per_atom": -817}, "measured": ["Measured on MgS (Fm-3m): cohesive energy 739 kJ/mol (heats of formation).", "Measured on MgS (Fm-3m): cohesive energy 4.01 eV per atom (six-coordinate structure).", "Measured on MgS (Fm-3m): cohesive energy 185 kcal/mol (298 K).", "Measured on MgS (Fm-3m): density 2.66 g/cm³ (calculated from X-ray cell).", "Measured on MgS (Fm-3m): density 2.68 g/cm³ (pycnometry).", "Measured on MgS (cubic, Fm-3m): density 2.68 g/cm³ (theoretical density).", "Measured on MgS (niningerite, Fm-3m): formation enthalpy -348 kJ/mol (298.15 K).", "Measured on MgS (rock salt, Fm-3m): formation enthalpy -346 kJ/mol.", "Measured on MgS (rock salt, Fm-3m): formation enthalpy -346 kJ/mol, or -1.79 eV/atom.", "Measured on MgS (Fm-3m): volume 17.61 Å³/atom (diffraction)."], "structure": {"cell": {"a": 4.021, "c": 77.766}, "sites": [["Mg", "3a", 0, 0, 0], ["Mg", "3a", 0, 0, 0.0832], ["Mg", "3a", 0, 0, 0.1664], ["Mg", "3a", 0, 0, 0.2496], ["Mg", "3a", 0, 0, 0.6248], ["Mg", "3a", 0, 0, 0.7083], ["Mg", "3a", 0, 0, 0.7915], ["Mg", "3a", 0, 0, 0.8747], ["S", "3a", 0, 0, 0.0316], ["S", "3a", 0, 0, 0.1148], ["S", "3a", 0, 0, 0.198], ["S", "3a", 0, 0, 0.2812], ["S", "3a", 0, 0, 0.6564], ["S", "3a", 0, 0, 0.7398], ["S", "3a", 0, 0, 0.823], ["S", "3a", 0, 0, 0.9062]], "relaxed_in": "r²SCAN", "before_relaxation": {"source": "a guess, made by putting other elements into another crystal's structure, and relaxing or resizing it with learned potentials", "space_group": "R3m", "cell": {"a": 4.014, "c": 78.154}, "sites": [["Mg", "3a", 0, 0, 0], ["Mg", "3a", 0, 0, 0.0832], ["Mg", "3a", 0, 0, 0.1664], ["Mg", "3a", 0, 0, 0.2497], ["Mg", "3a", 0, 0, 0.6249], ["Mg", "3a", 0, 0, 0.7082], ["Mg", "3a", 0, 0, 0.7915], ["Mg", "3a", 0, 0, 0.8747], ["S", "3a", 0, 0, 0.0314], ["S", "3a", 0, 0, 0.1146], ["S", "3a", 0, 0, 0.1978], ["S", "3a", 0, 0, 0.2812], ["S", "3a", 0, 0, 0.6564], ["S", "3a", 0, 0, 0.7396], ["S", "3a", 0, 0, 0.8229], ["S", "3a", 0, 0, 0.9062]]}}, "notes_on_the_results": {"notes": ["Through its 4 S, each Mg shares corners with 12 Mg (Mg–S–Mg 109 to 110°).", "The crystal lies 25 meV per atom above another structure of this formula, a measured one (COD 9008672) in space group Fm-3m. That structure has a formation energy of −1.677 eV per atom and 17.7 Å³ per atom, and is listed with 2 atoms in its primitive cell. On its own mesh of k-points, that structure's gap is 3.5 eV in r²SCAN.", "The relaxed crystal is itself among the listed phases, one built by analogy.", "No moments survive from a start with parallel spins.", "The band gap is direct, at Γ."]}, "run_times": {"relaxation_and_ground_state": ["The learned potential PET-MAD, first guess at the structure, which DFT may not use (16 atoms): 13 s on 4 vCPUs (Intel Xeon).", "r²SCAN single point, 2 runs (16 atoms): 19 s (121 k-points) and 24 s (49 k-points, spin-polarised) on 4 vCPUs (AMD EPYC).", "r²SCAN relaxation (16 atoms, 49 k-points, 4 steps): 7 s on 16 vCPUs (AMD EPYC).", "r²SCAN single point with band energies, 2 runs (16 atoms, 49 k-points): 12 s (bands at 3 k-points) and 24 s (bands at 29 k-points) on 4 vCPUs (AMD EPYC).", "Together these used 8.0 vCPU-minutes."]}}